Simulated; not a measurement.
{"formula": "Ba2Ca2BiAsO", "space_group": "I4mm", "property": "dielectric response", "method": {"name": "r²SCAN perturbation theory for the field, and r²SCAN+rVV10 finite displacements for the vibrations, at 0 K", "program": "dft", "known_error": "In our tests against measurements, in r²SCAN, electronic permittivities of main-group and closed-shell compounds were typically 4% too high (65 crystals), and static ones from 20 to 40 were 16% off (20, mostly measured at room temperature)."}, "notes": ["In our tests on crystals that have gaps under 1.5 eV and no Pb or Bi, the electronic permittivity was up to 40% off.", "The indices and the reflectance, at normal incidence, hold well below the gap and above the vibrations, and the polarisability is by Clausius and Mossotti's relation. A single permittivity is a mean over directions, and the single index and the reflectance follow from the mean electronic permittivity. The principal indices are listed lowest first, and the birefringence is their spread.", "Tensors have x along a and y in the plane of a and b, and a Born tensor is that of the atom at its site's listed position, with a row for each direction of the field. An element's sites are numbered in the structure's order.", "The listed frequencies are harmonic, at Γ and transverse, with each degenerate set given once. Stability away from Γ wasn't calculated.", "The static permittivity is for a cell that keeps its shape, so it leaves out any part from a piezoelectric strain.", "The remaining notes are on the crystal's structure and ground state.", "The ground state's two gaps alone don't show whether spin–orbit coupling has inverted the bands.", "Without spin–orbit coupling, the gap in r²SCAN+rVV10 of a compound of Pb, Bi or Po can be far wider than the real one, as it is in PbTe and Bi₂Te₃.", "With spin–orbit coupling a gap in r²SCAN+rVV10 is usually too narrow, unless the bands are inverted, so it needn't be nearer the real one than the gap without."], "caution": "Some of these results are doubtful; see the notes after them.", "structure": {"cell": {"a": 4.805, "c": 17.483}, "sites": [["Ba", "2a", 0, 0, 0], ["Ba", "2a", 0, 0, 0.3368], ["Ca", "4b", 0, 0.5, 0.1577], ["Bi", "2a", 0, 0, 0.7905], ["As", "2a", 0, 0, 0.5391], ["O", "2a", 0, 0, 0.1545]], "relaxed_in": "r²SCAN+rVV10", "starting_structure": "a calculated one from the Open Quantum Materials Database"}, "values": {"static_permittivity": 20.6, "electronic_permittivity": 8.24, "ionic_permittivity": 12.3, "refractive_index": 2.87, "principal_refractive_indices": [2.662, 2.97, 2.97], "birefringence": 0.308, "reflectance_below_the_gap": 0.234, "electronic_polarisability_Å3_per_formula_unit": 34.1, "static_permittivity_tensor": [[21.0, 0, 0], [0, 21.0, 0], [0, 0, 19.8]], "electronic_permittivity_tensor": [[8.82, 0, 0], [0, 8.82, 0], [0, 0, 7.09]], "born_charges_e": [{"site": "Ba1", "mean": 2.68, "tensor": [[2.73, 0, 0], [0, 2.73, 0], [0, 0, 2.58]]}, {"site": "Ba2", "mean": 2.51, "tensor": [[2.73, 0, 0], [0, 2.73, 0], [0, 0, 2.08]]}, {"site": "Ca", "mean": 2.25, "tensor": [[2.72, 0, 0], [0, 1.94, 0], [0, 0, 2.09]]}, {"site": "Bi", "mean": -3.11, "tensor": [[-3.35, 0, 0], [0, -3.35, 0], [0, 0, -2.64]]}, {"site": "As", "mean": -3.42, "tensor": [[-3.5, 0, 0], [0, -3.5, 0], [0, 0, -3.26]]}, {"site": "O", "mean": -3.16, "tensor": [[-3.28, 0, 0], [0, -3.28, 0], [0, 0, -2.94]]}], "infrared_active_frequencies_cm-1": [58, 68, 93, 93, 106, 128, 129, 167, 228, 277, 303], "permittivity_that_each_adds": [0.49, 2.59, 2.75, 0.29, 0.18, 0.75, 2.98, 0.0, 0.0, 1.69, 0.6], "other_optical_frequencies_cm-1": [151], "highest_polar_longitudinal_frequency_cm-1": 344}, "ground_state": {"method": "r²SCAN+rVV10", "program": "dft", "energy_above_hull_meV_per_atom": 13, "magnetic_order": "none"}, "notes_on_the_results": {"notes": ["The least direct gap is only 0.64 eV in r²SCAN+rVV10, whose gaps are usually too narrow, and spin–orbit coupling is left out, so the electronic permittivity and the figures that follow from it may be far off.", "Of the 12.3 that the ions add to the mean permittivity, 2.98 comes from the vibration at 129 cm⁻¹ (kinetic energy 64% Ca and 30% As), 2.75 from that at 93 cm⁻¹ (42% Ba, 39% As and 17% Ca) and 2.59 from that at 68 cm⁻¹ (76% Ba and 15% Bi). The lowest vibration that adds 0.1 or more is at 58 cm⁻¹ (59% Ba and 31% Bi), and adds 0.49. The polar vibrations' mean frequency, weighted by what each adds and taken over inverse squares, is 96 cm⁻¹.", "The lowest optical vibration's kinetic energy is 59% Ba and 31% Bi, and the highest one's 66% O and 33% Ca.", "Spin–orbit coupling more than halves the gap in r²SCAN+rVV10, so these values, which leave it out, may be far off."]}, "run_times": {"this_property": ["r²SCAN+rVV10 finite-difference Γ-point phonons with their ground state (7 atoms, 243 k-points): 89 s on 16 vCPUs (AMD EPYC).", "r²SCAN DFPT permittivity and Born charges with their ground state (7 atoms, 243 k-points, further k-points of its own for the field's response): 57 s on 16 vCPUs (AMD EPYC).", "Together these used 39 vCPU-minutes."]}}